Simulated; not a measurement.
{"formula": "SrAgMgF6", "space_group": "P4_2nm", "property": "altermagnetism and spin splitting", "method": {"name": "r²SCAN", "program": "dft", "known_error": "Its classing of a given order agreed with a second analysis for all 137 antiferromagnets in our tests, so it is as sure as the calculated order and structure."}, "notes": ["In the calculated order, spins are opposed in half of the Ag–Ag pairs at 5.03 Å and in half at 6.32 Å. The real crystal's pattern can be another.", "The remaining notes are on the crystal's structure and ground state.", "r²SCAN can choose the wrong magnetic order, or give one to a crystal that really has none."], "caution": "The crystal's structure or ground state is in some doubt; see the notes after the results.", "values": {"is_altermagnet": false, "largest_spin_moment_within_a_sphere_μB": 0.59, "best_other_order_less_best_altermagnet_meV_per_magnetic_atom": -3.8}, "structure": {"cell": {"a": 5.027, "c": 10.463}, "sites": [["Ag", "2a", 0, 0, 0], ["Sr", "2a", 0, 0, 0.3261], ["Mg", "2a", 0, 0, 0.6641], ["F", "4c", 0.1748, 0.1748, 0.8108], ["F", "4c", 0.204, 0.204, 0.5163], ["F", "4c", 0.2255, 0.2255, 0.154]], "relaxed_in": "r²SCAN", "starting_structure": "a calculated one from the Alexandria database"}, "ground_state": {"method": "r²SCAN", "program": "dft", "energy_above_hull_meV_per_atom": 119, "magnetic_order": "antiferromagnetic"}, "notes_on_the_results": {"notes": ["It isn't an altermagnet, since a translation takes one spin's atoms to the other's, which makes the two spins' bands the same at every k-point. Of the orders that were searched, the best altermagnet lies 3.8 meV per Ag higher.", "The remaining notes are on the crystal's structure and ground state.", "Without a U, the gap in r²SCAN of a compound with moments on an open d shell can be several times too narrow."]}}